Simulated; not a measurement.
{"formula": "TiTaCo2", "space_group": "P4/mmm", "property": "magnetocrystalline anisotropy and orbital moments", "method": {"name": "r²SCAN with spin–orbit coupling, in the projected form, by second variation, summed by tetrahedra", "program": "dft", "known_error": "On 20 ferromagnetic metals in our tests, given their measured structures and orders, it had the measured easy direction for 16 and the anisotropy constant within a factor of two for 10, but another order can reverse its sign. r²SCAN has no unique form for spins that can tilt. On 60 random magnets with small cells, in the DFT code but with smearing, older PAW data and coarser k-meshes, the spin–orbit part in its multicollinear form, which we trust less, differed from the projected form's by a median of 21%, and had the other sign for 6. In the projected form, second variation came within 10% of self-consistent runs for 56 of the 58 of those that had both."}, "notes": ["With so heavy an element, second variation can be a third off a self-consistent result.", "The anisotropy is for 0 K, and includes the dipolar energy. We haven't tested the orbital moments against measurements.", "The remaining notes are on the crystal's structure and ground state.", "r²SCAN puts the magnetic metals Cr, Fe and Co too low in energy beside many of their compounds, so one that has been made can seem unstable, most of all where that element is among its competing phases.", "r²SCAN can give a metal moments that are too large, or that the real one lacks, and can choose the wrong order."], "values": {"anisotropy_constant_MJ_per_m3": -4.2, "anisotropy_energy_meV_per_magnetic_atom": -0.73, "easy_plane_at_right_angles_to": "c", "direction_is_clear_of_the_k_point_error": true, "field_that_turns_it_out_of_the_plane_T": 18, "spin_magnetisation_T": 0.59, "orbital_moments_μB": {"spins along c": {"Ti": 0.001, "Ta": -0.06, "Co": 0.068}, "spins along a": {"Ti": -0.025, "Ta": -0.076, "Co": 0.069}}}, "structure": {"cell": {"a": 3.026, "c": 6.075}, "sites": [["Ti", "1a", 0, 0, 0], ["Ta", "1b", 0, 0, 0.5], ["Co", "2h", 0.5, 0.5, 0.2418]], "relaxed_in": "r²SCAN", "starting_structure": "a calculated one from the Alexandria database"}, "ground_state": {"method": "r²SCAN", "program": "dft", "energy_above_hull_meV_per_atom": 9, "magnetic_order": "ferromagnetic"}, "notes_on_the_results": {"notes": ["Spin–orbit coupling is added to the collinear state by second variation. In r²SCAN the spin moments within atomic spheres are Ti −0.17, Ta 0.16, Co 1.54 μB.", "The spins lie in the plane at right angles to c. Along c they cost 0.73 meV per magnetic atom more, so K = −4.20 MJ/m³, to within about 0.25 from the k-points and how they are summed.", "In meV per magnetic atom, the energy along a less that along c is made of −0.64 from spin–orbit coupling in second variation with smearing, −0.09 from removing the smearing and +0.00 from the dipolar fields between the atoms (without a sample's shape). Half the change in each element's spin–orbit energy is Ti +0.05, Ta −0.73, Co +0.06. That splits what two elements cause together equally between them, and would add up to the first part if second order were exact.", "Orbital moments are means over a site's atoms, projected on orthogonalised (Löwdin) atomic orbitals, in second variation, and positive where parallel to the atom's spin.", "As a magnet it has no easy axis, and so no magnetic hardness.", "The dipolar part is summed over the spin density of the run without spin–orbit coupling. It leaves out each atom's field on itself, taking an atom to be all the points that lie nearest to it.", "In its projected form, r²SCAN sees the spin density only along the direction that is being tested, so a tilt of the spins away from that direction has no exchange field.", "The finest k-mesh has 23,328 points. The directions' energies are summed on it by tetrahedra, which have no smearing but converge more slowly with the k-mesh. The density, the spin and orbital moments and the elements' shares have a Gaussian smearing of 0.1 eV. The PAW data and the cutoff, of 561 eV, are the defaults of the DFT code."]}, "run_times": {"this_property": ["r²SCAN single point (4 atoms, 864 k-points, spin-polarised): 15 s on 4 vCPUs (Intel Xeon).", "NumPy and SciPy, dipolar sum over the spin density: 2 s on 4 vCPUs (Intel Xeon).", "r²SCAN single point with force-theorem magnetic anisotropy, continued from the converged state, 2 runs (4 atoms, 864 k-points, spin-polarised): 1.9 min (6,912-point k-mesh for the non-self-consistent bands) and 3.8 min (23,328-point k-mesh for the non-self-consistent bands) on 4 vCPUs (Intel Xeon).", "Together these used 24 vCPU-minutes."]}}